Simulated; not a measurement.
{"material": "amorphous B₂O₃ on InGaP₂", "family": "amorphous insulators on silicon, germanium and other cubic channels", "design": {"channel": "InGaP2", "host": "B", "guest": null, "share": 0.2, "nitrogen": 0}, "what": "one periodic stack of amorphous B₂O₃ and InGaP₂(001), with two interfaces", "formula": "Ga24In24B66O111P40", "method": "A stack is periodic, with two abrupt interfaces on InGaP₂(001), and has no native oxide, interlayer, hydrogen or fixed charge. Both of the channel's faces end in Ga and In. The insulator has just enough extra anions to take the electrons of the faces' cut bonds. The channel is an unstrained, ordered cell of eight atoms, and not a random alloy. The insulator was melted and quenched between the faces by the learned potential PET-MAD, with every mass set to 25 u, under restraints that keep the channel whole, its back bonds free of anions, the anions apart and the film unpolarised. Then r²SCAN relaxed it for up to about eight steps at one k-point, with the channel's inner planes held, and lined up the two sides by the potentials at their atoms. The insulator's edges are medians over 6 cells of the glass alone, which PET-MAD quenched and r²SCAN relaxed. They are from PBE0 with 1/ε∞ of exact exchange, in one snapshot of PET-MAD's zero-point and 300 K vibrations. The channel's edges are HSE06's at r²SCAN's lattice, with the valence edge raised as spin–orbit coupling raises r²SCAN's. The code is our DFT code, but for the channel's lattice and spin–orbit shift and the glass's ε∞, which are VASP's.", "check_against_measurements": {"summary": "This method failed its check, against internal photoemission from one group on 12 channels and photoemission from seven groups on silicon. Between channels, a change in the insulator's conduction edge over the channel's valence edge was 0.68 eV off (root mean square), where 0.5 was allowed and predicting no change gives 0.70. A change of insulator was 0.69 eV off for electrons, against 0.64, and 0.87 for holes, against 0.92. Without silica, both were about twice as far off as predicting no change. Against internal photoemission, the conduction edges of insulators other than silica lay 0.5 eV too low on silicon, on average, and 0.5 eV too high on germanium. Barriers for holes were 0.7 eV too high on average, and Al₂O₃'s and HfO₂'s on silicon 0.9 to 2.3 eV too high. Nine of the alloy channels weren't compared, SiGe among them. The channel's gap, which the barrier for electrons subtracts, is unchecked, as are the density, the permittivity and the bonds.", "properties": {}}, "caveats": ["The potential feels no long-range field, and it sets where the ions near the interface end up, and so the interface's dipole. Melting eight pairs again in r²SCAN moved their mean barriers by up to 0.7 eV, and the standard errors leave that out.", "A stack has a gap if r²SCAN gives it over 0.3 eV at its one k-point. The others are averaged in, and the mean is unsound if they are the majority.", "By our own rule, a cell is partly crystallised if its cations' strongest Bragg peak is over half a perfect crystal's. Glassy ones have 0.15 to 0.4 of it, and some lie between.", "The hybrid's gaps of these glasses can miss those of real films by about 2 eV either way. Silica's is 9.9 eV against a measured 8.9 (Afanas'ev and Stesmans, 2000)."], "this_stack": {"electron_barrier_ev": 4.208, "hole_barrier_ev": 4.434, "r2scan_gap_at_one_k_point_ev": 2.261}, "mean_of_all_stacks": {"electron_barrier_ev": 4.426, "hole_barrier_ev": 4.216, "percent_with_a_gap": 100.0}, "partly_crystallised": false, "strongest_bragg_peak_of_the_cations": 0.144, "mean_atom_of_the_channel_faces": {"bonds_to_insulator_anions": 2.062, "bonds_to_insulator_cations": 0.062, "bonds_along_the_face": 0.0, "share_with_under_four_bonds": 0.0}, "largest_force_left_ev_angstrom": 0.144, "quench_ps": 13.8, "structure_from_learned_potential": {"lattice_angstrom": [[11.355, 0.0, 0.0], [0.0, 11.355, 0.0], [0.0, 0.0, 34.812]], "sites_fractional": [["Ga", 0.0043, 0.0058, 0.3979], ["In", 0.2305, 0.2343, 0.4083], ["Ga", 0.9938, 0.4954, 0.4043], ["In", 0.2625, 0.7414, 0.4118], ["Ga", 0.4906, 0.9963, 0.3964], ["In", 0.782, 0.2767, 0.4188], ["Ga", 0.4843, 0.4775, 0.4006], ["In", 0.7741, 0.7694, 0.4129], ["P", 0.1113, 0.3687, 0.3659], ["P", 0.3776, 0.1319, 0.3639], ["P", 0.1206, 0.8621, 0.3672], ["P", 0.3841, 0.6226, 0.3651], ["P", 0.6233, 0.3609, 0.3698], ["P", 0.8808, 0.1364, 0.3678], ["P", 0.6232, 0.8669, 0.367], ["P", 0.8842, 0.6324, 0.3672], ["Ga", 0.9978, 0.2494, 0.3251], ["In", 0.2474, 0.996, 0.3257], ["Ga", 0.999, 0.7481, 0.3257], ["In", 0.2468, 0.4966, 0.326], ["Ga", 0.5027, 0.2519, 0.326], ["In", 0.7511, 0.0016, 0.3268], ["Ga", 0.5028, 0.7483, 0.3259], ["In", 0.7479, 0.4999, 0.3282], ["P", 0.1144, 0.125, 0.2854], ["P", 0.3856, 0.375, 0.2854], ["P", 0.1144, 0.625, 0.2854], ["P", 0.3856, 0.875, 0.2854], ["P", 0.6144, 0.125, 0.2854], ["P", 0.8856, 0.375, 0.2854], ["P", 0.6144, 0.625, 0.2854], ["P", 0.8856, 0.875, 0.2854], ["Ga", 0.0, 0.0, 0.2446], ["In", 0.25, 0.25, 0.2446], ["Ga", 0.0, 0.5, 0.2446], ["In", 0.25, 0.75, 0.2446], ["Ga", 0.5, 0.0, 0.2446], ["In", 0.75, 0.25, 0.2446], ["Ga", 0.5, 0.5, 0.2446], ["In", 0.75, 0.75, 0.2446], ["P", 0.1144, 0.375, 0.2039], ["P", 0.3856, 0.125, 0.2039], ["P", 0.1144, 0.875, 0.2039], ["P", 0.3856, 0.625, 0.2039], ["P", 0.6144, 0.375, 0.2039], ["P", 0.8856, 0.125, 0.2039], ["P", 0.6144, 0.875, 0.2039], ["P", 0.8856, 0.625, 0.2039], ["Ga", 0.0, 0.25, 0.1631], ["In", 0.25, 0.0, 0.1631], ["Ga", 0.0, 0.75, 0.1631], ["In", 0.25, 0.5, 0.1631], ["Ga", 0.5, 0.25, 0.1631], ["In", 0.75, 0.0, 0.1631], ["Ga", 0.5, 0.75, 0.1631], ["In", 0.75, 0.5, 0.1631], ["P", 0.1144, 0.125, 0.1223], ["P", 0.3856, 0.375, 0.1223], ["P", 0.1144, 0.625, 0.1223], ["P", 0.3856, 0.875, 0.1223], ["P", 0.6144, 0.125, 0.1223], ["P", 0.8856, 0.375, 0.1223], ["P", 0.6144, 0.625, 0.1223], ["P", 0.8856, 0.875, 0.1223], ["Ga", 0.003, 0.9991, 0.0809], ["In", 0.2546, 0.2463, 0.0793], ["Ga", 0.9986, 0.4984, 0.0824], ["In", 0.248, 0.7531, 0.0826], ["Ga", 0.4987, 0.0031, 0.0827], ["In", 0.7454, 0.2567, 0.0805], ["Ga", 0.4981, 0.4989, 0.0816], ["In", 0.7514, 0.7497, 0.0812], ["P", 0.1166, 0.3807, 0.0421], ["P", 0.3916, 0.117, 0.0374], ["P", 0.1249, 0.878, 0.0387], ["P", 0.3828, 0.6285, 0.0424], ["P", 0.6124, 0.3852, 0.0389], ["P", 0.8846, 0.1251, 0.0428], ["P", 0.612, 0.8805, 0.0435], ["P", 0.8795, 0.6139, 0.0413], ["Ga", 0.0022, 0.2498, 0.0043], ["In", 0.2839, 0.9683, 0.9933], ["Ga", 0.0013, 0.7415, 0.0077], ["In", 0.2347, 0.5231, 0.0025], ["Ga", 0.5149, 0.2445, 0.9995], ["In", 0.7381, 0.0139, 0.0042], ["Ga", 0.5048, 0.7488, 0.004], ["In", 0.7192, 0.5365, 0.9944], ["B", 0.6886, 0.1268, 0.6607], ["O", 0.2346, 0.0408, 0.489], ["O", 0.1137, 0.2266, 0.6792], ["B", 0.1466, 0.0144, 0.4642], ["O", 0.847, 0.6808, 0.6302], ["O", 0.4362, 0.294, 0.9562], ["O", 0.9215, 0.8104, 0.5471], ["O", 0.4902, 0.9094, 0.4787], ["O", 0.8182, 0.0699, 0.8485], ["O", 0.2955, 0.4576, 0.9524], ["O", 0.2679, 0.5214, 0.752], ["O", 0.7897, 0.139, 0.5319], ["B", 0.6604, 0.9666, 0.9127], ["O", 0.7382, 0.6859, 0.4611], ["O", 0.5512, 0.9171, 0.9249], ["O", 0.3783, 0.8856, 0.7242], ["O", 0.1178, 0.233, 0.5144], ["O", 0.2342, 0.6369, 0.8484], ["B", 0.8848, 0.1656, 0.8408], ["O", 0.0842, 0.9119, 0.471], ["B", 0.3502, 0.9206, 0.6467], ["B", 0.879, 0.7951, 0.6382], ["O", 0.7191, 0.9153, 0.8807], ["O", 0.2207, 0.3365, 0.467], ["O", 0.1206, 0.2503, 0.5836], ["O", 0.837, 0.1112, 0.5974], ["B", 0.1474, 0.6833, 0.8703], ["O", 0.8716, 0.6656, 0.785], ["O", 0.7942, 0.7451, 0.9286], ["B", 0.4698, 0.7287, 0.8713], ["B", 0.194, 0.2908, 0.8978], ["B", 0.3393, 0.7948, 0.7014], ["O", 0.3329, 0.8106, 0.6621], ["O", 0.8271, 0.2696, 0.8343], ["B", 0.1299, 0.186, 0.5507], ["B", 0.3871, 0.9962, 0.7089], ["O", 0.3491, 0.2457, 0.7711], ["O", 0.3611, 0.3801, 0.4219], ["B", 0.7168, 0.5946, 0.7191], ["B", 0.7101, 0.2718, 0.8242], ["O", 0.7897, 0.5945, 0.5194], ["B", 0.8167, 0.3406, 0.9526], ["B", 0.5625, 0.0065, 0.4712], ["O", 0.1744, 0.2305, 0.8067], ["B", 0.5584, 0.4873, 0.545], ["B", 0.1481, 0.5558, 0.5273], ["B", 0.9095, 0.1, 0.7316], ["O", 0.3682, 0.0149, 0.6706], ["O", 0.2096, 0.3924, 0.7029], ["O", 0.9162, 0.3473, 0.9745], ["O", 0.3508, 0.9442, 0.6082], ["O", 0.7323, 0.4803, 0.7312], ["O", 0.3191, 0.3016, 0.582], ["B", 0.3239, 0.8787, 0.5768], ["B", 0.8073, 0.8525, 0.5432], ["O", 0.0076, 0.1664, 0.7351], ["O", 0.6611, 0.4959, 0.565], ["B", 0.9412, 0.6485, 0.755], ["O", 0.6753, 0.2404, 0.7884], ["O", 0.8075, 0.48, 0.6416], ["B", 0.4783, 0.3775, 0.6879], ["O", 0.3076, 0.6896, 0.7162], ["O", 0.8359, 0.8527, 0.6689], ["O", 0.908, 0.0089, 0.706], ["O", 0.7447, 0.4337, 0.9478], ["O", 0.469, 0.4152, 0.5564], ["O", 0.11, 0.7846, 0.5728], ["O", 0.4085, 0.838, 0.9686], ["O", 0.5809, 0.6851, 0.8736], ["O", 0.6486, 0.5141, 0.8408], ["O", 0.6084, 0.6647, 0.9779], ["B", 0.9924, 0.852, 0.4546], ["B", 0.2961, 0.4531, 0.7206], ["O", 0.3098, 0.9315, 0.5415], ["O", 0.8976, 0.6819, 0.8739], ["O", 0.1421, 0.6468, 0.908], ["B", 0.0715, 0.6359, 0.9389], ["O", 0.4116, 0.0889, 0.7329], ["O", 0.8685, 0.3182, 0.602], ["O", 0.1083, 0.5796, 0.435], ["B", 0.7423, 0.2121, 0.757], ["O", 0.5164, 0.266, 0.6024], ["O", 0.1294, 0.3125, 0.8665], ["O", 0.6333, 0.0463, 0.5], ["B", 0.6387, 0.6342, 0.8434], ["O", 0.8179, 0.1194, 0.7568], ["O", 0.986, 0.7334, 0.4563], ["B", 0.9559, 0.7796, 0.8589], ["O", 0.9052, 0.8829, 0.8495], ["B", 0.8456, 0.4345, 0.6072], ["O", 0.1976, 0.5958, 0.56], ["O", 0.3125, 0.7587, 0.5783], ["B", 0.8789, 0.6778, 0.9124], ["B", 0.771, 0.5355, 0.5525], ["O", 0.6243, 0.3108, 0.8489], ["O", 0.4171, 0.7235, 0.8357], ["O", 0.5664, 0.0615, 0.4365], ["O", 0.0758, 0.7693, 0.8552], ["O", 0.5717, 0.1463, 0.6553], ["O", 0.7264, 0.2739, 0.7241], ["B", 0.3802, 0.369, 0.8654], ["O", 0.1413, 0.4372, 0.522], ["B", 0.4622, 0.8442, 0.931], ["O", 0.3777, 0.9026, 0.4197], ["O", 0.7188, 0.0208, 0.6756], ["O", 0.1593, 0.0692, 0.553], ["B", 0.2867, 0.273, 0.803], ["B", 0.8258, 0.216, 0.6165], ["O", 0.4764, 0.435, 0.8727], ["O", 0.7489, 0.9366, 0.9496], ["B", 0.4359, 0.3308, 0.5817], ["B", 0.0985, 0.2367, 0.8369], ["B", 0.1106, 0.1779, 0.7154], ["B", 0.4036, 0.8583, 0.4569], ["B", 0.8121, 0.955, 0.8602], ["B", 0.0659, 0.6443, 0.4653], ["O", 0.3444, 0.3386, 0.8303], ["O", 0.3371, 0.7623, 0.4657], ["O", 0.4132, 0.4469, 0.7115], ["B", 0.1569, 0.3388, 0.502], ["O", 0.0053, 0.1636, 0.8388], ["B", 0.2139, 0.304, 0.6011], ["B", 0.7927, 0.5961, 0.6515], ["B", 0.7523, 0.6915, 0.4992], ["O", 0.1086, 0.1405, 0.9865], ["O", 0.7237, 0.6285, 0.6821], ["O", 0.7565, 0.1924, 0.4681], ["O", 0.315, 0.3323, 0.8989], ["O", 0.8997, 0.4038, 0.4321], ["B", 0.6906, 0.1653, 0.9393], ["O", 0.8986, 0.8382, 0.9814], ["O", 0.6571, 0.0917, 0.9116], ["B", 0.3572, 0.3659, 0.9415], ["B", 0.815, 0.8353, 0.9534], ["O", 0.6384, 0.1566, 0.9769], ["B", 0.2341, 0.0124, 0.5282], ["O", 0.3694, 0.4781, 0.4835], ["O", 0.2455, 0.055, 0.9436], ["O", 0.0995, 0.6342, 0.5021], ["O", 0.5456, 0.5509, 0.5119], ["O", 0.2863, 0.7036, 0.7846], ["O", 0.9527, 0.6171, 0.9369], ["B", 0.6854, 0.3825, 0.7144], ["B", 0.7252, 0.1269, 0.4982], ["O", 0.7338, 0.7965, 0.5187], ["B", 0.2048, 0.7124, 0.5702], ["O", 0.8631, 0.5053, 0.5754], ["B", 0.17, 0.1416, 0.953], ["B", 0.3103, 0.6883, 0.8224], ["B", 0.3201, 0.4052, 0.4579], ["O", 0.7862, 0.2352, 0.9346], ["B", 0.287, 0.6399, 0.7515], ["B", 0.3223, 0.1588, 0.7448], ["O", 0.2112, 0.1386, 0.7321], ["B", 0.7989, 0.0673, 0.5631], ["O", 0.7723, 0.95, 0.5623], ["O", 0.6976, 0.6773, 0.7474], ["O", 0.1222, 0.0808, 0.4315], ["O", 0.4139, 0.7744, 0.9028], ["B", 0.5073, 0.235, 0.6401], ["B", 0.4833, 0.5264, 0.4795], ["B", 0.1779, 0.3261, 0.6717], ["O", 0.9586, 0.846, 0.614], ["O", 0.9099, 0.909, 0.4319], ["O", 0.1146, 0.6507, 0.9761], ["O", 0.5342, 0.5412, 0.4451], ["O", 0.6893, 0.7009, 0.8154], ["B", 0.7487, 0.6783, 0.7827], ["O", 0.7681, 0.2133, 0.6507], ["O", 0.4295, 0.2975, 0.6633], ["B", 0.9944, 0.8108, 0.5782], ["O", 0.0048, 0.6314, 0.7275], ["B", 0.5848, 0.4214, 0.8544], ["B", 0.8221, 0.9632, 0.683], ["O", 0.5978, 0.391, 0.6878], ["O", 0.1527, 0.2391, 0.9292], ["O", 0.2023, 0.3613, 0.6353]]}, "structure_after_r2scan": {"lattice_angstrom": [[11.355, 0.0, 0.0], [0.0, 11.355, 0.0], [0.0, 0.0, 34.812]], "sites_fractional": [["Ga", 0.0011, 0.0071, 0.396], ["In", 0.2308, 0.2319, 0.4075], ["Ga", 0.9944, 0.4945, 0.4043], ["In", 0.258, 0.7412, 0.4119], ["Ga", 0.4925, 0.9873, 0.3966], ["In", 0.7744, 0.286, 0.4197], ["Ga", 0.4775, 0.4794, 0.4022], ["In", 0.7698, 0.7696, 0.4134], ["P", 0.1107, 0.3672, 0.3657], ["P", 0.3818, 0.1296, 0.3652], ["P", 0.1186, 0.8621, 0.3668], ["P", 0.3808, 0.6237, 0.3653], ["P", 0.6185, 0.3656, 0.3703], ["P", 0.8755, 0.1408, 0.3685], ["P", 0.6221, 0.8613, 0.3655], ["P", 0.8831, 0.6324, 0.3679], ["Ga", 0.996, 0.2486, 0.3251], ["In", 0.2485, 0.9966, 0.3261], ["Ga", 0.9978, 0.7473, 0.3255], ["In", 0.2463, 0.4958, 0.3259], ["Ga", 0.5025, 0.2524, 0.3261], ["In", 0.7502, 0.0013, 0.327], ["Ga", 0.5002, 0.746, 0.3252], ["In", 0.7472, 0.5001, 0.3283], ["P", 0.1144, 0.125, 0.2854], ["P", 0.3856, 0.375, 0.2854], ["P", 0.1144, 0.625, 0.2854], ["P", 0.3856, 0.875, 0.2854], ["P", 0.6144, 0.125, 0.2854], ["P", 0.8856, 0.375, 0.2854], ["P", 0.6144, 0.625, 0.2854], ["P", 0.8856, 0.875, 0.2854], ["Ga", 0.0, 0.0, 0.2446], ["In", 0.25, 0.25, 0.2446], ["Ga", 0.0, 0.5, 0.2446], ["In", 0.25, 0.75, 0.2446], ["Ga", 0.5, 0.0, 0.2446], ["In", 0.75, 0.25, 0.2446], ["Ga", 0.5, 0.5, 0.2446], ["In", 0.75, 0.75, 0.2446], ["P", 0.1144, 0.375, 0.2039], ["P", 0.3856, 0.125, 0.2039], ["P", 0.1144, 0.875, 0.2039], ["P", 0.3856, 0.625, 0.2039], ["P", 0.6144, 0.375, 0.2039], ["P", 0.8856, 0.125, 0.2039], ["P", 0.6144, 0.875, 0.2039], ["P", 0.8856, 0.625, 0.2039], ["Ga", 0.0, 0.25, 0.1631], ["In", 0.25, 0.0, 0.1631], ["Ga", 0.0, 0.75, 0.1631], ["In", 0.25, 0.5, 0.1631], ["Ga", 0.5, 0.25, 0.1631], ["In", 0.75, 0.0, 0.1631], ["Ga", 0.5, 0.75, 0.1631], ["In", 0.75, 0.5, 0.1631], ["P", 0.1144, 0.125, 0.1223], ["P", 0.3856, 0.375, 0.1223], ["P", 0.1144, 0.625, 0.1223], ["P", 0.3856, 0.875, 0.1223], ["P", 0.6144, 0.125, 0.1223], ["P", 0.8856, 0.375, 0.1223], ["P", 0.6144, 0.625, 0.1223], ["P", 0.8856, 0.875, 0.1223], ["Ga", 0.0036, 0.998, 0.0811], ["In", 0.2541, 0.2464, 0.0797], ["Ga", 0.9989, 0.4984, 0.0825], ["In", 0.2485, 0.7519, 0.0824], ["Ga", 0.4993, 0.0022, 0.0829], ["In", 0.7465, 0.2552, 0.0808], ["Ga", 0.4984, 0.4993, 0.0818], ["In", 0.7527, 0.748, 0.0812], ["P", 0.1171, 0.3812, 0.042], ["P", 0.3906, 0.1158, 0.0382], ["P", 0.1225, 0.8752, 0.0383], ["P", 0.3844, 0.6287, 0.042], ["P", 0.6136, 0.3847, 0.0395], ["P", 0.8864, 0.1244, 0.0428], ["P", 0.6126, 0.8795, 0.0436], ["P", 0.8789, 0.6112, 0.0406], ["Ga", 0.0022, 0.2508, 0.0046], ["In", 0.2795, 0.9699, 0.9945], ["Ga", 0.0007, 0.7374, 0.0066], ["In", 0.2361, 0.523, 0.0022], ["Ga", 0.5163, 0.2418, 0.0016], ["In", 0.7406, 0.0112, 0.0046], ["Ga", 0.5057, 0.7506, 0.0033], ["In", 0.718, 0.5341, 0.9942], ["B", 0.6623, 0.1518, 0.6594], ["O", 0.2299, 0.0407, 0.4873], ["O", 0.1195, 0.209, 0.6809], ["B", 0.1422, 0.0147, 0.4623], ["O", 0.8828, 0.6913, 0.6469], ["O", 0.4404, 0.2907, 0.9579], ["O", 0.9416, 0.8188, 0.5512], ["O", 0.4784, 0.9135, 0.4813], ["O", 0.8248, 0.0711, 0.8513], ["O", 0.2988, 0.4534, 0.9528], ["O", 0.2047, 0.5264, 0.7533], ["O", 0.7581, 0.18, 0.5296], ["B", 0.6601, 0.9651, 0.9142], ["O", 0.7236, 0.7009, 0.4639], ["O", 0.5529, 0.9111, 0.9263], ["O", 0.3419, 0.8706, 0.719], ["O", 0.1023, 0.2251, 0.5121], ["O", 0.2269, 0.6307, 0.8449], ["B", 0.9054, 0.1551, 0.842], ["O", 0.0776, 0.9141, 0.4698], ["B", 0.3415, 0.8922, 0.6404], ["B", 0.8776, 0.8117, 0.6469], ["O", 0.7171, 0.9171, 0.881], ["O", 0.2095, 0.3333, 0.4666], ["O", 0.0971, 0.2432, 0.5811], ["O", 0.7992, 0.1451, 0.5953], ["B", 0.145, 0.6728, 0.8698], ["O", 0.8394, 0.7412, 0.7818], ["O", 0.7912, 0.7428, 0.9277], ["B", 0.4372, 0.7543, 0.8689], ["B", 0.2032, 0.2826, 0.8977], ["B", 0.3019, 0.7787, 0.6969], ["O", 0.3036, 0.7893, 0.6572], ["O", 0.861, 0.2646, 0.8348], ["B", 0.1183, 0.1802, 0.5485], ["B", 0.3772, 0.9735, 0.702], ["O", 0.3819, 0.1903, 0.7772], ["O", 0.3526, 0.3805, 0.4228], ["B", 0.7411, 0.5502, 0.7295], ["B", 0.7424, 0.2805, 0.8292], ["O", 0.7451, 0.6518, 0.5295], ["B", 0.8163, 0.3399, 0.9527], ["B", 0.5548, 0.0064, 0.4726], ["O", 0.2176, 0.1619, 0.8171], ["B", 0.5192, 0.5206, 0.5488], ["B", 0.1181, 0.5468, 0.5276], ["B", 0.9068, 0.1137, 0.731], ["O", 0.3778, 0.9847, 0.663], ["O", 0.1559, 0.4032, 0.7009], ["O", 0.9159, 0.348, 0.9746], ["O", 0.3442, 0.9118, 0.6018], ["O", 0.74, 0.4312, 0.726], ["O", 0.2873, 0.3189, 0.5829], ["B", 0.3039, 0.851, 0.5709], ["B", 0.8504, 0.888, 0.5378], ["O", 0.0179, 0.1519, 0.7382], ["O", 0.6175, 0.5373, 0.5708], ["B", 0.9317, 0.7314, 0.7596], ["O", 0.6895, 0.2553, 0.7949], ["O", 0.8176, 0.4952, 0.6494], ["B", 0.4319, 0.3742, 0.6983], ["O", 0.2629, 0.6777, 0.7128], ["O", 0.8129, 0.8721, 0.673], ["O", 0.887, 0.0453, 0.6999], ["O", 0.7445, 0.4333, 0.947], ["O", 0.4283, 0.4508, 0.5612], ["O", 0.0924, 0.7583, 0.5934], ["O", 0.4053, 0.8404, 0.9692], ["O", 0.5383, 0.6903, 0.8712], ["O", 0.6458, 0.5276, 0.8467], ["O", 0.6097, 0.665, 0.9779], ["B", 0.9863, 0.8543, 0.453], ["B", 0.2374, 0.4499, 0.7246], ["O", 0.2833, 0.9083, 0.5369], ["O", 0.8951, 0.6784, 0.8732], ["O", 0.1396, 0.6268, 0.9063], ["B", 0.0694, 0.6276, 0.9377], ["O", 0.4106, 0.0643, 0.7252], ["O", 0.828, 0.352, 0.5997], ["O", 0.1063, 0.5843, 0.4353], ["B", 0.7281, 0.2099, 0.7609], ["O", 0.4834, 0.3001, 0.6057], ["O", 0.1477, 0.2915, 0.8639], ["O", 0.6085, 0.0654, 0.5022], ["B", 0.6144, 0.6439, 0.8453], ["O", 0.8234, 0.1382, 0.7586], ["O", 0.9791, 0.7358, 0.4559], ["B", 0.9566, 0.7778, 0.861], ["O", 0.9091, 0.8841, 0.8538], ["B", 0.8206, 0.4667, 0.611], ["O", 0.1498, 0.5762, 0.5637], ["O", 0.2849, 0.7317, 0.5713], ["B", 0.8753, 0.6738, 0.9118], ["B", 0.7265, 0.5815, 0.5598], ["O", 0.6725, 0.3267, 0.8572], ["O", 0.3814, 0.763, 0.8339], ["O", 0.5799, 0.0395, 0.4362], ["O", 0.0761, 0.7658, 0.8579], ["O", 0.5452, 0.1721, 0.6557], ["O", 0.6643, 0.2402, 0.7287], ["B", 0.4029, 0.34, 0.8689], ["O", 0.1089, 0.4307, 0.5185], ["B", 0.4536, 0.8527, 0.9313], ["O", 0.3746, 0.901, 0.4206], ["O", 0.6959, 0.0416, 0.6701], ["O", 0.1601, 0.0676, 0.5519], ["B", 0.325, 0.2134, 0.8105], ["B", 0.7899, 0.2486, 0.6149], ["O", 0.4926, 0.4134, 0.8765], ["O", 0.7497, 0.9354, 0.9493], ["B", 0.4004, 0.3598, 0.5845], ["B", 0.1259, 0.1963, 0.8398], ["B", 0.1193, 0.1673, 0.7181], ["B", 0.397, 0.8584, 0.4581], ["B", 0.8141, 0.9558, 0.8626], ["B", 0.059, 0.6469, 0.4652], ["O", 0.3839, 0.2863, 0.8355], ["O", 0.3314, 0.7614, 0.4663], ["O", 0.3555, 0.4231, 0.7236], ["B", 0.1376, 0.3332, 0.4998], ["O", 0.0243, 0.1352, 0.8395], ["B", 0.1806, 0.3067, 0.6003], ["B", 0.8299, 0.6029, 0.6663], ["B", 0.7494, 0.7311, 0.5001], ["O", 0.1106, 0.1423, 0.9871], ["O", 0.7885, 0.6236, 0.703], ["O", 0.6943, 0.2305, 0.4675], ["O", 0.3235, 0.3232, 0.9007], ["O", 0.9015, 0.4038, 0.4332], ["B", 0.6897, 0.1642, 0.9409], ["O", 0.8982, 0.8349, 0.9804], ["O", 0.6522, 0.0907, 0.9135], ["B", 0.3613, 0.3615, 0.943], ["B", 0.8141, 0.8324, 0.9527], ["O", 0.6415, 0.156, 0.979], ["B", 0.2251, 0.0049, 0.5257], ["O", 0.3467, 0.4863, 0.4831], ["O", 0.2479, 0.0576, 0.9443], ["O", 0.0851, 0.6337, 0.5027], ["O", 0.5129, 0.5724, 0.5137], ["O", 0.2672, 0.7085, 0.7811], ["O", 0.9495, 0.6151, 0.9365], ["B", 0.649, 0.3561, 0.7193], ["B", 0.688, 0.1584, 0.4978], ["O", 0.7817, 0.8466, 0.5087], ["B", 0.174, 0.6891, 0.5756], ["O", 0.8187, 0.5515, 0.583], ["B", 0.1717, 0.1439, 0.9537], ["B", 0.2894, 0.7006, 0.8192], ["B", 0.3054, 0.4075, 0.4578], ["O", 0.7856, 0.2332, 0.9356], ["B", 0.2407, 0.6408, 0.7501], ["B", 0.3363, 0.1317, 0.7459], ["O", 0.2214, 0.1443, 0.7364], ["B", 0.7957, 0.1079, 0.558], ["O", 0.8375, 0.9973, 0.552], ["O", 0.6962, 0.5974, 0.7629], ["O", 0.1194, 0.0809, 0.4298], ["O", 0.3909, 0.804, 0.9013], ["B", 0.4762, 0.2598, 0.6424], ["B", 0.4597, 0.5382, 0.4804], ["B", 0.1472, 0.3225, 0.6716], ["O", 0.9327, 0.8682, 0.6176], ["O", 0.9061, 0.9102, 0.4295], ["O", 0.1137, 0.6469, 0.9745], ["O", 0.5191, 0.5456, 0.4473], ["O", 0.6689, 0.7135, 0.8185], ["B", 0.7328, 0.682, 0.7874], ["O", 0.7395, 0.2422, 0.6505], ["O", 0.3948, 0.3112, 0.6672], ["B", 0.9881, 0.8137, 0.5872], ["O", 0.0234, 0.724, 0.7416], ["B", 0.6038, 0.4232, 0.86], ["B", 0.7988, 0.9895, 0.6805], ["O", 0.5491, 0.398, 0.7031], ["O", 0.1537, 0.2405, 0.9295], ["O", 0.1575, 0.3591, 0.6347]]}, "definitions": "The barrier for holes is the channel's valence edge less the insulator's, and that for electrons is the insulator's conduction edge less the channel's. By our own rule, the glass's valence edge passes over one filled level for every 20 anions, which in oxides usually puts it 0.2 to 0.7 eV under the highest, and with nitrogen can put it further. Its conduction edge passes over up to as many empty levels that are spread over fewer than ten atoms.", "run_times": ["r²SCAN and HSE06 on the channel's crystal in our DFT code (8 atoms): 85 s on 16 vCPUs (Intel Xeon).", "melt, quench and vibrations of the glass with PET-MAD, 6 runs (130 atoms): 1,594 to 1,760 s each on 4 vCPUs (Intel Xeon).", "r²SCAN relaxation of the glass in our DFT code, 6 runs (130 atoms): 505 to 1,236 s each on 16 vCPUs (AMD EPYC, Intel Xeon).", "levels of the glass in our DFT code, once with HSE06 and twice with dielectric-dependent PBE0, 6 runs (130 atoms): 222 to 370 s each on 16 vCPUs (AMD EPYC, Intel Xeon).", "melt and quench of the insulator on the channel with PET-MAD, 10 runs (265 atoms): 843 to 1,855 s each on 16 vCPUs (AMD EPYC, Intel Xeon).", "r²SCAN relaxation of the stack in our DFT code, 10 runs (265 atoms): 224 to 879 s each on 16 vCPUs (AMD EPYC, Intel Xeon)."]}